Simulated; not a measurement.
{"formula": "PaTiO4Cl", "space_group": "C2/m", "property": "relaxed structure and formation energy", "method": {"name": "r²SCAN", "program": "dft", "known_error": "On compounds of Pa to Cm in our tests, with or without rVV10, it missed over 50 measured formation enthalpies by 0.07 to 0.08 eV per atom and 147 volumes by 2.2% on average. Its competing phases and elements may have used any of our builds. Put on one zero, their energies agreed within 0.13 meV per atom in nine of ten, but about one magnetic run in fifty ended in another state."}, "notes": ["A learned potential took the relaxation's first steps, and DFT finished it. No distortion of lower symmetry was looked for, except any that an order of spins or orbitals brings, so the crystal may be unstable against one.", "The values with spin–orbit coupling rest on a further run, with no atom moved. All the others leave it out. With Pa to Cm we haven't tested the coupling's effect on the formation energy against measurement, and it can differ much between functionals and between programs.", "The hull is built from a list of measured and predicted phases of these elements, in the same method. Most of those were relaxed by a learned potential and then loosely by DFT, which in a few left the potential's cell as it was.", "In our tests the cohesive energies of 22 transition metals missed by 0.4 eV per atom on average, and a compound carries its elements' errors in proportion.", "In our tests the cohesive energies of Th to Cm missed by up to 1 eV per atom.", "A label such as O1 counts that element's sites, in the structure's order.", "Our list of phases has no other structure of this formula, so none was compared.", "Few compounds of Pa have been made, so a missing competing phase is likelier than usual.", "Protactinium has no stable isotope, so this crystal is radioactive.", "Where empty 5f levels set the gap, that in r²SCAN can be far narrower than a hybrid functional's, and we haven't tested it against measurement.", "With spin–orbit coupling a gap in r²SCAN is usually too narrow, so it needn't be nearer the real one than the gap without."], "values": {"formation_energy_eV_per_atom": -3.301, "energy_above_hull_meV_per_atom": 61, "cohesive_energy_eV_per_atom": 6.69, "band_gap_eV": 2.9, "gap_is_direct": false, "least_direct_gap_eV": 3.01, "density_g_per_cm3": 5.36, "volume_Å3_per_atom": 16.76, "magnetic_order": "none", "formation_energy_with_spin_orbit_eV_per_atom": -3.315, "band_gap_with_spin_orbit_eV": 2.79, "least_direct_gap_with_spin_orbit_eV": 2.9, "dimensions_of_bonding": 3, "is_polar": false, "nearest_neighbours_Å": {"Ti–O": 1.79, "Pa–O": 2.1, "Pa–Cl": 2.85}, "neighbours": {"Pa": "6 O (4 at 2.10 to 2.19 and 2 at 2.55 Å) and 2 Cl at 2.85 and 2.86 Å [PaO₆Cl₂ triangular dodecahedron]", "Ti": "4 O (1 at 1.79, 1 at 1.80 and 2 at 1.84 Å) [TiO₄ tetrahedron, angles 94 to 113°]", "O1": "1 Ti at 1.79 Å and 1 Pa at 2.11 Å", "O2": "1 Ti at 1.80 Å and 1 Pa at 2.10 Å", "O3": "1 Ti at 1.84 Å and 2 Pa at 2.19 and 2.55 Å", "Cl": "2 Pa at 2.85 and 2.86 Å (111° apart)"}, "shortest_distances_of_other_pairs_Å": {"Pa–Ti": 3.39, "Ti–Ti": 3.94, "Pa–Pa": 3.96}, "lowest_mixture_of_other_formulas": [{"formula": "PaO2Cl", "space_group": "Cmcm", "share_of_atoms": 0.571, "formation_energy_eV_per_atom": -3.39, "structure_is_by_analogy": true}, {"formula": "TiO2", "space_group": "I4_1/amd", "share_of_atoms": 0.429, "formation_energy_eV_per_atom": -3.326, "structure_is_from": "the Materials Project"}], "energy_above_that_mixture_meV_per_atom": 61}, "structure": {"cell": {"a": 10.31, "b": 6.973, "c": 6.856, "beta": 107.85}, "sites": [["Pa", "4i", 0.2399, 0, 0.1308], ["Ti", "4i", 0.3634, 0, 0.726], ["O", "4i", 0.2897, 0, 0.4532], ["O", "4i", 0.4533, 0, 0.2014], ["O", "8j", 0.2037, 0.3073, 0.1487], ["Cl", "4i", 0.0106, 0, 0.7706]], "relaxed_in": "r²SCAN", "before_relaxation": {"source": "a calculated one from the Alexandria database", "space_group": "C2/m", "cell": {"a": 10.376, "b": 7.039, "c": 6.906, "beta": 107.92}, "sites": [["Pa", "4i", 0.2403, 0, 0.132], ["Ti", "4i", 0.3626, 0, 0.7268], ["O", "4i", 0.2895, 0, 0.4531], ["O", "4i", 0.4533, 0, 0.201], ["O", "8j", 0.2048, 0.3063, 0.1503], ["Cl", "4i", 0.0103, 0, 0.7742]]}}, "notes_on_the_results": {"notes": ["Through its 6 O and 2 Cl, Pa shares edges with 3 Pa and 1 Ti, and corners with 4 Ti. Through its 4 O, Ti shares an edge with 1 Pa, and corners with 4 Pa.", "The formation energy is relative to tetragonal Pa, ω-Ti (lower in r²SCAN than its usual form), O₂ molecules and Cl₂ molecules.", "The TiO₂ in the mixture lies 14 meV per atom below its usual form, which is in space group P4_2/mnm (COD 9001681).", "No moments survive from a start with parallel spins.", "The band gap is indirect, from Γ to the zone-boundary point k = (0, 0, 0.5). The least direct gap lies at a point near k = (0, 0.09, 0). Here k is in the reciprocal axes of the conventional cell."]}, "run_times": {"relaxation_and_ground_state": ["The learned potential PET-MAD, first guess at the structure, which DFT may not use (14 atoms): 8 s on 4 vCPUs (AMD EPYC).", "r²SCAN single point, 2 runs (14 atoms): 9 s (24 k-points) and 24 s (48 k-points, spin-polarised) on 4 vCPUs (Intel Xeon).", "r²SCAN single point (14 atoms, 180 k-points): 16 s on 16 vCPUs (Intel Xeon).", "r²SCAN relaxation (14 atoms, 48 k-points, 6 steps): 12 s on 16 vCPUs (Intel Xeon).", "r²SCAN single point with band energies (14 atoms, 48 k-points, bands at 106 k-points): 8 s on 16 vCPUs (AMD EPYC).", "r²SCAN single point with band energies, 2 runs (14 atoms, 48 k-points): 16 s (bands at 23 k-points) and 22 s (bands at 52 k-points) on 4 vCPUs (Intel Xeon).", "r²SCAN+SOC single point with band energies, 2 runs (14 atoms, 24 k-points): 12 s (bands at 12 k-points) and 15 s (with a search for the band edges over many further k-points) on 16 vCPUs (Intel Xeon).", "Together these used 22 vCPU-minutes."]}}